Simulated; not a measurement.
{"formula": "TiTaS4", "space_group": "C2/m", "property": "optical response and colour of a metal", "method": {"name": "r²SCAN+rVV10", "program": "dft", "known_error": "In our tests on 21 metals, its reflectance near 633 nm missed the measured one by 4 percentage points in the median, but by 19 to 28 in copper, TiN and AuAl₂, and in an earlier test by 38 in VN."}, "notes": ["The spectrum is that of independent particles, without local fields or spin–orbit coupling. The free electrons' damping isn't calculated, but taken as 0.1 eV. The transitions between bands are smeared by 0.1 eV, and their lifetimes, which would smooth peaks and dips, are left out.", "A reflectance is a flat surface's at normal incidence, and the colour is that of its mirror reflection in daylight. They and ε are means over polarisations. The film is free-standing and has that mean ε, and the sunlight is AM1.5G. The sphere is far smaller than the wavelength, and a value for a range is a mean over photon energy. The dip is the lowest clear local minimum from 390 to 750 nm, and its place is only rough.", "Local fields would change ε most for light polarised perpendicular to its layers.", "The lowest plasmon is taken as the first energy at which ε₁ rises through zero with an ε₂ under 2, or under 5 if that zero is sharp. The strongest peak of energy loss can lie far higher. Over 8 eV ε₁ often grazes zero, so the plasmon can be many eV wide, and another zero could have counted. Its energy hasn't been tested against measurement."], "values": {"unscreened_plasma_energy_of_free_electrons_eV": 3.56, "least_unscreened_plasma_energy_over_polarisations_eV": 1.28, "polarisation_of_plasmon_and_onset": "in the direction in which the crystal conducts best", "lowest_plasmon_eV": 21.3, "interband_onset_eV": 0.58, "reflectance_percent": {"450 nm": 26, "550 nm": 40, "633 nm": 39, "650 nm": 39}, "permittivity_at_633_nm": {"ε1": 4.1, "ε2": 11}, "dip_in_reflectance": {"wavelength_nm": 390, "reflectance_percent": 20}, "interband_ε2": {"0.5 eV": 4.4, "0.75 eV": 1.3, "1 eV": 5.9, "1.25 eV": 7.6, "1.5 eV": 9.5, "2 eV": 11, "3 eV": 3.7, "5 eV": 9.0}, "colour_CIELAB": {"L*": 68, "a*": -4, "b*": 16, "C*": 16}, "sunlight_absorbed_by_an_opaque_piece_percent": 62, "daylight_through_a_10_nm_film_percent": 46, "width_of_hyperbolic_range_eV": 0.39, "absorption_of_a_small_sphere_in_water_um2_per_um3": {"400 to 700 nm": 19, "700 to 1350 nm": 6.8}, "mean_interband_ε2_from_800_to_2500_nm": 5.5}, "structure": {"cell": {"a": 13.116, "b": 3.383, "c": 5.869, "beta": 116.69}, "sites": [["Ti", "2a", 0, 0, 0], ["Ta", "2d", 0, 0.5, 0.5], ["S", "4i", 0.1264, 0, 0.4573], ["S", "4i", 0.376, 0, 0.0407]], "relaxed_in": "r²SCAN+rVV10", "starting_structure": "a calculated one from the Alexandria database"}, "ground_state": {"method": "r²SCAN+rVV10", "program": "dft", "energy_above_hull_meV_per_atom": 1, "magnetic_order": "none"}, "notes_on_the_results": {"notes": ["The free electrons' plasma energy is 3.56 eV (4.5 along b, 4.1 along c and 1.3 perpendicular to the bc plane). The plasmon is given for light polarised in the direction in which the crystal conducts best. That polarisation's ε₁ first rises through zero at 0.98 eV, but with an ε₂ of 11 that is too damped to count as a plasmon. The lowest zero that is sharp, or has little loss, is the plasmon at 21.30 eV.", "Up to 8 eV, the mean ε₂ of the transitions between bands has local peaks of 4.7 at 0.5 eV, 11 at 1.9 eV and 9.1 at 4.5 eV. For light polarised in the direction in which the crystal conducts best, the ε₂ of the transitions between bands first reaches 1 at 0.58 eV. A clear window, in which it stays under 1 just above the plasmon, is looked for only where the plasmon lies under 5 eV.", "At 633 nm, by axis, ε is 1.7 + 13i along b, 2.7 + 15i along c and 7.8 + 4.9i perpendicular to the bc plane. Depending on the polarisation, the reflectance runs from 27 to 46%, a contrast of 19 points.", "Between 0.5 and 5 eV, a small sphere of it in water absorbs with its most prominent peak at 2.61 eV, where its cross-section for each volume is 26 μm² per μm³ and ε is 0.03 + 5.8i for the polarisation that absorbs most. By 5 eV that cross-section has risen further, to 37. The sphere's plasmon needs ε₁ near −3.5 and a small ε₂.", "From 0.46 eV to 0.85 eV the crystal is hyperbolic: ε₁ is negative for one polarisation and positive for another, and in both larger in size than ε₂. The loss matters least at 0.55 eV, where ε is −47 + 12i along b and 4.4 + 1.2i perpendicular to the bc plane. Its lower end is set by the positive ε₁, and just beyond it ε is 1.9 + 2.0i perpendicular to the bc plane. Its upper end is set by the negative ε₁, and just beyond it ε is −6.0 + 6.6i along b."]}, "run_times": {"this_property": ["r²SCAN+rVV10 single point with independent-particle optics (6 atoms, 512 k-points, 45 empty bands, k·p interpolation between the k-points): 14 min on 4 vCPUs (AMD EPYC)."]}}